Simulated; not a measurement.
{"step": "CH3CH2OH* → CH3CHOH* + H*", "covered_by": "PF3*, 4 in the cell, or 3.6 a nm²", "face": "Mo(110)", "about": "Part of a network of reactions for the thermal atomic layer deposition of Mo on itself. The slab was cut from the crystal at rev-vdW-DF2's lattice (a = 3.149 Å), and is 6.7 Å thick, with its lowest 50% of atoms held. In rev-vdW-DF2's tests of this slab with Cl, CO and an adatom, a finer k-mesh than the energies' moved an energy of adsorption by up to 0.03 eV (1.5%), a wider cell (where the site was the same) by 0.02 eV (0.8%), and more held layers by 0.02 eV (0.9%), where the percentages are of those energies' mean size. ", "method": "Plane-wave PAW DFT in our DFT code. rev-vdW-DF2 made the structures and vibrations, from starts that learned potentials proposed, and r²SCAN+rVV10, optB88-vdW and RPBE are single points on those structures. optB88-vdW is close kin to rev-vdW-DF2, so their agreement shows little. RPBE has no dispersion, so it binds large fragments too weakly, to the slab and to each other. A star marks what is adsorbed. Energies are electronic, with no zero-point energy unless they say so. PET-MAD ran with D3 dispersion. The slab is Mo64, with its lowest 32 atoms held, in a cell of 1.12 nm² by 25 Å, with a dipole correction. Its k-mesh is 2×2 shifted for structures and 3×3 for energies, which are extrapolated from a Gaussian smearing of 0.2 eV. Each energy had a search for lower electronic states. rev-vdW-DF2's also tested for a magnet, and the other methods have spin only where it found one. In a bond or a structure the slab's atoms are marked (s) and the layer's (l), and z is from the slab's highest atom under the layer alone. Atoms count as bonded within 1.22 times the sum of their covalent radii plus 0.1 Å, and hollows of different stacking aren't told apart. Wavenumbers are with the slab held still, so by the reduced mass the stretch of a bond to one of its atoms is too low, by up to about half where that atom is much the lighter. The layer is held still too, so the stretch of a heavy atom's bond to one of its light atoms can be several times too low. The layer's copies are spectators, and whatever the equation names is added to them. Every structure has that same count, which stay whole on the slab but are arranged anew, and its energy is taken against the layer alone, as its own search arranged it, which needn't be the lowest way. What is added can squeeze the spectators into the rest of a small cell, which can cost more than on a wide face at this coverage. Only a metal atom that is added, bare or in a complex, may bond to spectators, and not if one of its ligands is their like. Any other bond to one counts as another species, and so as another step. Whether such a layer would form, or last at a process's temperature, isn't tested here. Each reactant and product is at its lowest found, in a cell of its own with the whole layer.", "the_layer_alone_in_rev-vdW-DF2": {"copies_by_their_bonds": {"P to 2 Mo": 4}}, "search": "The learned potential PET-MAD began 18 scans and 40 guesses with the bonds half made, tried tops in 112 further arrangements of the spectators, and refined the lowest. DFT tried 3 of its lowest paths, and a lower one may exist. Moves between sites, of the spectators too, are taken to be faster than the step.", "known_errors": ["Against 15 barriers of small molecules on Ru, Rh, Ir and NiAl, derived from measurements (three are those of functionals that match molecular beams, one of them RPBE), the mean absolute error was 0.41 eV (46% of the mean size) in rev-vdW-DF2, 0.50 (55%) in r²SCAN+rVV10, 0.35 (39%) in optB88-vdW and 0.16 (18%) in RPBE. On average rev-vdW-DF2 put the 7 from the gas 0.56 eV (77%) too low, the 5 splittings on the surface 0.29 eV (31%) too low and the 3 recombinations 0.28 eV (22%) too high. In rev-vdW-DF2, 29 differences between them of over 0.2 eV (0.87 on average) were 58% off, and 86% had the right sign. So rev-vdW-DF2 missed our pass mark (0.2 eV and 25%, with differences under 50% off and 85% right in sign). RPBE met it. Trends between faces are barely tested. No measured case had a halogen, a precursor or a large ligand, or was on Mo or a silicide.", "That check is of clean faces. Among spectators only two values were checked, water's binding among O on Ru and CO's barrier to burning among O on Rh (with 0.44 of a layer, against the measured 0.5), and the mean absolute error was 0.18 eV (20% of the mean size) in rev-vdW-DF2, 0.33 (37%) in r²SCAN+rVV10, 0.18 (21%) in optB88-vdW and 0.27 (30%) in RPBE. These are too few for a pass.", "A lower arrangement may exist. A fragment that is no step's reactant has seldom had such a start.", "Of 161 random states and tops on covered faces, a search twice as long from another seed found one lower by over 0.1 eV for 29 (18%), by 1.12 eV at most, and only a higher one for 25. It found one for 1 of the 2 that had none.", "In 14 random cases with no spin in the narrower cells, VASP's r²SCAN+rVV10 gave the saddles' heights over their two ends within 0.008 eV of this program's on average (1.0% of their mean size), and 0.04 eV at worst."], "outcome": "The top is a saddle that was converged on DFT's forces, with a negative curvature along its mode. DFT relaxations from its two sides gave the structures before and after it. Those could stop at 0.05 eV/Å, so either may be a shelf and no true minimum.", "top_above_the_reactants_eV": {"covered": {"rev-vdW-DF2": 0.76, "r²SCAN+rVV10": 0.73, "optB88-vdW": 0.88, "RPBE": 1.05, "range": "0.32 eV, 37% of their mean size (0.15 eV without RPBE)"}, "clean": {"rev-vdW-DF2": 0.66, "r²SCAN+rVV10": 0.69, "optB88-vdW": 0.74, "RPBE": 0.78}}, "top_above_the_free_molecule_eV": {"covered": {"rev-vdW-DF2": -0.51, "r²SCAN+rVV10": -0.56, "optB88-vdW": -0.53, "RPBE": 0.58, "range": "1.14 eV, 209% of their mean size (0.05 eV without RPBE)", "signs": "differ, but only by RPBE's"}, "clean": {"rev-vdW-DF2": -0.27, "r²SCAN+rVV10": -0.38, "optB88-vdW": -0.22, "RPBE": 0.65}}, "top_above_the_products_eV": {"covered": {"rev-vdW-DF2": 1.12, "r²SCAN+rVV10": 1.33, "optB88-vdW": 1.01, "RPBE": 0.77, "range": "0.56 eV, 53% of their mean size (0.32 eV without RPBE)"}, "clean": {"rev-vdW-DF2": 1.12, "r²SCAN+rVV10": 1.24, "optB88-vdW": 1.12, "RPBE": 1.01}}, "reaction_energy_eV": {"covered": {"rev-vdW-DF2": -0.35, "r²SCAN+rVV10": -0.61, "optB88-vdW": -0.14, "RPBE": 0.28, "range": "0.89 eV, 258% of their mean size (0.47 eV without RPBE)", "signs": "differ, but only by RPBE's"}, "clean": {"rev-vdW-DF2": -0.47, "r²SCAN+rVV10": -0.54, "optB88-vdW": -0.39, "RPBE": -0.23}}, "rise_of_the_top_from_the_clean_face_eV": {"rev-vdW-DF2": -0.24, "r²SCAN+rVV10": -0.17, "optB88-vdW": -0.3, "RPBE": -0.07, "range": "0.23 eV, 118% of their mean size (0.13 eV without RPBE)", "signs": "agree"}, "rates": {"about": "By transition-state theory, at kT/h over the highest in free energy of the top and the two sides, with no tunnelling, diffusion or count of equivalent paths. Where two fragments meet, a constant is per site, and is to be multiplied by both coverages. The adsorbate's atoms vibrate harmonically on a rigid slab, with imaginary modes and those under 50 cm⁻¹ raised to that, which understates the entropy of what is loosely bound. They leave out the layer's own vibrations and the entropy of its arrangements.", "°C": [200, 300, 400], "forward": {"rev-vdW-DF2_zero_point_change_to_the_top_eV": -0.2, "rev-vdW-DF2_prefactor_over_the_top_at_300_°C_per_s": "2.4e+12", "log10_rate_constant_per_s": {"rev-vdW-DF2": [6.3, 7.4, 8.2], "r²SCAN+rVV10": [6.7, 7.7, 8.5], "optB88-vdW": [5.1, 6.4, 7.4], "RPBE": [3.3, 4.9, 6.1], "range": [3.4, 2.8, 2.4], "range_without_RPBE": [1.6, 1.3, 1.1]}}, "backward": {"rev-vdW-DF2_zero_point_change_to_the_top_eV": 0.0, "rev-vdW-DF2_prefactor_over_the_top_at_300_°C_per_s": "2.7e+13", "log10_rate_constant_per_s": {"rev-vdW-DF2": [1.5, 3.6, 5.1], "r²SCAN+rVV10": [-0.9, 1.7, 3.5], "optB88-vdW": [2.6, 4.5, 5.9], "RPBE": [5.2, 6.7, 7.8], "range": [6.1, 5.0, 4.3], "range_without_RPBE": [3.5, 2.8, 2.4]}}, "from_the_gas": {"about": "Of an ideal gas that is trapped at every collision, and then either leaves or takes this step, on 15 sites a nm². It assumes a free way to where the path begins, which may be a ready hole in the layer, so the real chance may be orders of magnitude lower.", "collisions_per_site_and_s_at_10_Pa": [12000.0, 11000.0, 10000.0], "log10_chance_per_collision_if_the_way_in_is_free": {"rev-vdW-DF2": [0.0, -0.1, -0.2], "r²SCAN+rVV10": [0.0, 0.0, -0.1], "optB88-vdW": [0.0, 0.0, -0.2], "RPBE": [-9.7, -8.7, -8.0], "range": [9.7, 8.7, 7.9], "range_without_RPBE": [0.0, 0.1, 0.1]}}}, "in_rev-vdW-DF2": {"apart": {"CH3CH2OH*": "O to 2 Mo", "CH3CHOH*": "C to 1 Mo; H to 1 Mo; C to 3 Mo; O to 1 Mo", "H*": "H to 3 Mo"}, "along_the_path": {"before": {"eV_against_the_top_on_the_structures_mesh": -0.72, "parting_C5–H6_Å": 1.1, "bonded": "O to 1 Mo"}, "top": {"eV_against_the_top_on_the_structures_mesh": 0.0, "parting_C5–H6_Å": 1.55, "bonded": "C to 1 Mo; H to 1 Mo; O to 1 Mo"}, "after": {"eV_against_the_top_on_the_structures_mesh": -0.65, "parting_C5–H6_Å": 2.53, "bonded": "C to 2 Mo; H to 3 Mo; O to 1 Mo"}}, "at_the_top": {"bonds_to_the_slab_Å": {"C5–Mo(s)": [2.42], "H6–Mo(s)": [1.85], "O8–Mo(s)": [2.2]}, "own_bonds_Å": {"C1–H2": 1.1, "C1–H3": 1.1, "C1–H4": 1.1, "C1–C5": 1.51, "C5–H7": 1.1, "C5–O8": 1.44, "O8–H9": 0.99}, "bader_charge_e": -0.28, "bader_charges_e": {"C1": 0.02, "H2": 0.03, "H3": 0.02, "H4": 0.04, "C5": 0.23, "H6": -0.2, "H7": 0.06, "O8": -1.12, "H9": 0.62}, "work_function_eV": {"the_layer_alone": 5.43, "with_it": 5.17}, "wavenumbers_cm-1": "986i 92 111 165 218 243 285 342 471 597 673 785 872 1019 1043 1092 1221 1294 1358 1422 1433 1566 2930 2980 2997 3019 3401", "to_the_nearest_spectators_Å": ["H9–F(l) 1.77", "H7–P(l) 2.64", "H3–F(l) 2.67"], "structure_Å": "C1 0.00 0.00 3.50; H2 -0.53 0.23 4.44; H3 0.85 0.69 3.40; H4 0.40 -1.02 3.58; C5 -0.94 0.07 2.32; H6 0.21 0.05 1.29; H7 -1.77 -0.64 2.43; O8 -1.52 1.38 2.16; H9 -1.07 2.07 2.70; Mo(s) -0.92 -0.68 0.02; Mo(s) -1.89 1.87 0.04; F(l) -0.38 3.57 3.33; P(l) -4.20 -1.63 2.11; F(l) 2.89 2.41 3.34"}}, "doubts": ["The barrier to getting through the layer from the gas has no estimate here, and may be what limits this step."], "run_times": ["a search for a fragment's layers with the learned potential PET-MAD (100 atoms): 1,724 s on 16 vCPUs (AMD EPYC).", "anneals by molecular dynamics, and relaxations with a learned potential, and not DFT (80 atoms): 136 s on one shared H100.", "relaxations with a learned potential, and not DFT (80 atoms): 2 s on one shared H100.", "rev-vdW-DF2 relaxation of a slab in our DFT code, 4 runs (80 atoms): 126 to 213 s each on 16 vCPUs (AMD EPYC).", "rev-vdW-DF2 single point on a slab in our DFT code, with a search for lower electronic states, 4 runs (80 to 89 atoms): 33 to 1,053 s each on 16 vCPUs (AMD EPYC, Intel Xeon).", "a search for a fragment's poses with the learned potential PET-MAD (73 atoms): 307 s on 16 vCPUs (AMD EPYC).", "a search for a step's saddles with the learned potential PET-MAD, 2 runs (73 to 89 atoms): 495 to 2,363 s each on 16 vCPUs (AMD EPYC, Intel Xeon).", "a search for a fragment's poses among spectators with the learned potential PET-MAD (89 atoms): 561 s on 16 vCPUs (AMD EPYC).", "rev-vdW-DF2 search for a saddle and its ends in our DFT code, with the learned potential PET-MAD choosing the steps (89 atoms): 1,265 s on 16 vCPUs (AMD EPYC).", "r²SCAN+rVV10 single point on a slab in our DFT code, with a search for lower electronic states, 2 runs (80 to 89 atoms): 146 to 241 s each on 16 vCPUs (AMD EPYC).", "optB88-vdW single point on a slab in our DFT code, with a search for lower electronic states, 2 runs (80 to 89 atoms): 73 to 75 s each on 16 vCPUs (AMD EPYC).", "RPBE single point on a slab in our DFT code, with a search for lower electronic states, 2 runs (80 to 89 atoms): 65 to 158 s each on 16 vCPUs (AMD EPYC, Intel Xeon).", "rev-vdW-DF2 force constants of an adsorbate by finite differences in our DFT code, 2 runs (89 atoms): 630 to 944 s each on 16 vCPUs (Intel Xeon)."]}